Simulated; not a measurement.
{"formula": "KNaZnH4", "space_group": "P2_1/m", "property": "Bader charges", "method": {"name": "r²SCAN, with Bader's analysis of the density", "program": "our DFT code", "known_error": "In our tests on over 100 crystals, our DFT code's and VASP's mean charges of an element differed by 0.01 e in the median, and by about 0.3 e at most, in perchlorates, where our DFT code's match a calculation with all the electrons."}, "notes": ["A Bader charge is not an oxidation state: in a salt it's usually smaller, and in an alloy it also counts how the atoms share the space.", "Our own script averages the atoms' charges, and gives any maximum of the density on a bond between two like atoms of a non-metal or metalloid to those atoms.", "The remaining notes are on the crystal's structure and ground state.", "The gap in r²SCAN is typically 20 to 30% too narrow, by our tests."], "values": {"mean_charges_e": {"K": 0.82, "Na": 0.86, "Zn": 0.54, "H": -0.56}, "mean_basin_volumes_Å3": {"K": 21.9, "Na": 9.7, "Zn": 16.7, "H": 13.0}}, "structure": {"cell": {"a": 5.043, "b": 5.531, "c": 7.42, "beta": 104.04}, "sites": [["K", "2e", 0.2228, 0.25, 0.1114], ["Na", "2e", 0.8029, 0.25, 0.5032], ["Zn", "2e", 0.3687, 0.25, 0.7067], ["H", "2e", 0.3132, 0.25, 0.4789], ["H", "2e", 0.6934, 0.25, 0.8027], ["H", "4f", 0.2189, 0.009, 0.7624]], "relaxed_in": "r²SCAN", "starting_structure": "a calculated one from the Alexandria database"}, "ground_state": {"method": "r²SCAN", "program": "our DFT code", "energy_above_hull_meV_per_atom": 1, "magnetic_order": "none"}, "run_times": {"this_property": ["Our DFT code, r²SCAN single point with Bader charges (14 atoms, 200 k-points): 36 s on 4 vCPUs (Intel Xeon)."]}}